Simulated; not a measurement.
{"formula": "Sr2Au3Al4Ge", "space_group": "P-4m2", "property": "relaxed structure and formation energy", "method": {"name": "r²SCAN", "program": "our DFT code", "known_error": "On alloys and other crystals with few anions or none in our tests, it missed measured formation enthalpies by 0.05 eV per atom and volumes by 1.5% on average. Its competing phases and elements may have used any of our builds. Put on one zero, their energies agreed within 0.13 meV per atom in nine of ten, but about one magnetic run in fifty ended in another state."}, "notes": ["A learned potential took the relaxation's first steps, and DFT finished it. No distortion of lower symmetry was looked for, except any that an order of spins or orbitals brings, so the crystal may be unstable against one.", "The values with spin–orbit coupling rest on a further run, with no atom moved. All the others leave it out. In our tests on six compounds, our DFT code and VASP differed by 0.01 eV per atom on average in the coupling's effect on the formation energy.", "The hull is built from a list of measured and predicted phases of these elements, in the same method. Most of those were relaxed by a learned potential and then loosely by DFT, which in a few left the potential's cell as it was.", "In our tests the cohesive energies of 22 transition metals missed by 0.4 eV per atom on average, and a compound carries its elements' errors in proportion.", "The states at the Fermi level are averaged over about 0.1 eV.", "A label such as Au1 counts that element's sites, in the structure's order.", "The formation energy is relative to fcc Sr (ferromagnetic in r²SCAN, unlike the real metal; the moments lower that metal by about 8 meV per Sr atom), fcc Au, fcc Al and diamond Ge.", "Our list of phases has no other structure of this formula, so none was compared."], "values": {"formation_energy_eV_per_atom": -0.63, "energy_above_hull_meV_per_atom": 37, "cohesive_energy_eV_per_atom": 3.84, "band_gap_eV": 0.0, "states_at_fermi_level_per_eV_per_atom": 0.4, "unenhanced_sommerfeld_coefficient_mJ_per_K2_per_mol_of_atoms": 0.95, "density_g_per_cm3": 7.42, "volume_Å3_per_atom": 21.17, "magnetic_order": "none", "formation_energy_with_spin_orbit_eV_per_atom": -0.654, "band_gap_with_spin_orbit_eV": 0.0, "states_at_fermi_level_with_spin_orbit_per_eV_per_atom": 0.4, "dimensions_of_bonding": 3, "is_polar": false, "nearest_neighbours_Å": {"Au–Al": 2.55, "Al–Ge": 2.64, "Sr–Al": 3.39}, "neighbours": {"Sr": "8 Al (4 at 3.39 and 4 at 3.49 Å), 6 Au (4 at 3.42 and 2 at 3.45 Å) and 2 Ge at 3.45 Å", "Au1": "4 Al at 2.64 Å, 4 Ge at 3.16 Å and 4 Sr at 3.45 Å [distorted cuboctahedron]", "Au2": "5 Al (1 at 2.55 and 4 at 2.61 Å) and 4 Sr at 3.42 Å", "Al1 and Al2": "4 Au at 2.61 Å, 4 Al at 3.16 Å and 4 Sr at 3.49 Å", "Al3": "3 Au (1 at 2.55 and 2 at 2.64 Å), 2 Ge at 2.64 Å and 4 Sr at 3.39 Å", "Ge": "4 Al at 2.64 Å, 4 Au at 3.16 Å and 4 Sr at 3.45 Å [distorted cuboctahedron]"}, "lowest_mixture_of_other_formulas": [{"formula": "SrAuAl2Ge", "space_group": "I4mm", "share_of_atoms": 0.5, "formation_energy_eV_per_atom": -0.633, "structure_is_from": "our own calculations"}, {"formula": "SrAu2Al2", "space_group": "I4/mmm", "share_of_atoms": 0.5, "formation_energy_eV_per_atom": -0.701, "structure_is_from": "OQMD"}], "energy_above_that_mixture_meV_per_atom": 37}, "structure": {"cell": {"a": 4.464, "c": 10.624}, "sites": [["Sr", "2g", 0, 0.5, 0.2479], ["Au", "1a", 0, 0, 0], ["Au", "2g", 0, 0.5, 0.6276], ["Al", "1c", 0.5, 0.5, 0.5], ["Al", "1d", 0, 0, 0.5], ["Al", "2g", 0, 0.5, 0.8675], ["Ge", "1b", 0.5, 0.5, 0]], "relaxed_in": "r²SCAN", "before_relaxation": {"source": "a calculated one from the Alexandria database", "space_group": "P-4m2", "cell": {"a": 4.536, "c": 10.566}, "sites": [["Sr", "2g", 0, 0.5, 0.2471], ["Au", "1a", 0, 0, 0], ["Au", "2g", 0, 0.5, 0.6262], ["Al", "1c", 0.5, 0.5, 0.5], ["Al", "1d", 0, 0, 0.5], ["Al", "2g", 0, 0.5, 0.8693], ["Ge", "1b", 0.5, 0.5, 0]]}}, "notes_on_the_results": {"notes": ["No lower state came from starting with parallel spins."]}, "run_times": {"relaxation_and_ground_state": ["The learned potential PET-MAD, first guess at the structure, which DFT may not use (10 atoms): 15 s on 4 vCPUs (AMD EPYC).", "Our DFT code, r²SCAN single point, 5 runs (10 atoms): from 11 s (144 k-points, light settings) to 25 s (432 k-points) on 4 vCPUs (AMD EPYC), summing to 89 s.", "Our DFT code, r²SCAN relaxation, 2 runs (10 atoms, 4 steps): 9 s (196 k-points) and 17 s (432 k-points) on 16 vCPUs (AMD EPYC).", "Our DFT code, r²SCAN single point with band energies (10 atoms, 200 k-points, bands at 121 k-points): 12 s on 16 vCPUs (AMD EPYC).", "Our DFT code, r²SCAN single point with density of states (10 atoms, 147 k-points, 1,176-point k-mesh for the density of states): 10 s on 16 vCPUs (AMD EPYC).", "Our DFT code, r²SCAN+SOC single point with density of states (10 atoms, 147 k-points, 1,176-point k-mesh for the density of states): 37 s on 16 vCPUs (AMD EPYC).", "Together these used 30 vCPU-minutes."]}}